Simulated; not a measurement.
{"material": "amorphous TaYO₄ on monolayer WSe₂", "family": "amorphous insulators on monolayer channels", "design": {"channel": "WSe2", "host": "Y", "guest": "Ta", "share": 0.5, "nitrogen": 0}, "what": "one periodic stack of amorphous TaYO₄ and monolayer WSe₂, with two interfaces", "formula": "Ta19W12Y19H8O80Se24", "method": "A stack is periodic, with one perfect trigonal prismatic sheet of 12 formula units between the two faces of a film of the insulator. The film was melted and quenched alone by the learned potential PET-MAD, with every mass set to 25 u, and four hydrogens on each face, which extra anions balance (two H₂O in an oxide). Restraints kept it within 21 Å, the anions apart, and each hydrogen on an anion near its face. That potential, with D3's dispersion, laid the sheet on the film and set the stack's height. Then r²SCAN+rVV10 relaxed its atoms for up to about eight steps at Γ, and r²SCAN at one other k-point lined up the sheet and the film's middle by the potentials at their atoms. The insulator's edges are medians over 6 cells of the glass alone, which PET-MAD quenched and r²SCAN relaxed. They are from PBE0 with 1/ε∞ of exact exchange, in one snapshot of PET-MAD's zero-point and 300 K vibrations. The sheet is cut from the 2H crystal, as r²SCAN+rVV10 relaxes that. Its edges are the free sheet's in HSE06, each moved as spin–orbit coupling moves r²SCAN's. The code is our DFT code, but for the crystal, the spin–orbit shifts and the glass's ε∞, which are VASP's.", "check_against_measurements": {"summary": "This method failed its check, against 20 barriers for holes by photoemission on MoS₂ and WS₂ of one or more layers. A change of insulator was 1.31 eV off (root mean square), where 0.5 was allowed and predicting no change gives 1.28. The values were 1.0 eV off, and the worst, one each of TiO₂ and ZnO, 2.5 eV. Three changes of channel on silica were 0.95 eV off, against 0.57. Six conduction edges by internal photoemission were from 0.4 eV too low to 1.4 eV too high. These figures are from before hydrogen was tethered to the anions in the melt. The channel's gap, which the barrier for electrons subtracts, is unchecked, as are the density, the permittivity and the bonds.", "properties": {}}, "caveats": ["The barriers rest on the dipoles of the film's faces, which the potential and the assumed amount of hydrogen set, and the standard errors leave that out. The potential feels no long-range field, and nothing keeps a film unpolarised. So a stack's barriers are for the film's middle, between faces whose own can differ by 2 eV. An insulator that is grown on a sheet may meet it quite differently, and its screening of the sheet's gap isn't included.", "A stack has a gap if r²SCAN gives it over 0.3 eV at its one k-point. The others are averaged in, and the mean is unsound if they are the majority.", "By our own rule, a cell is partly crystallised if its cations' strongest Bragg peak is over half a perfect crystal's. Glassy ones have 0.15 to 0.4 of it, and some lie between.", "The hybrid's gaps of these glasses can miss those of real films by about 2 eV either way. Silica's is 9.9 eV against a measured 8.9 (Afanas'ev and Stesmans, 2000).", "The quick quench leaves defects in some films, such as molecules of water, or silicon with under four anions."], "this_stack": {"electron_barrier_ev": 1.779, "hole_barrier_ev": 2.391, "r2scan_gap_at_one_k_point_ev": 2.258}, "mean_of_all_stacks": {"electron_barrier_ev": 1.547, "hole_barrier_ev": 2.622, "percent_with_a_gap": 100.0}, "partly_crystallised": false, "strongest_bragg_peak_of_the_cations": 0.263, "closest_pair_across_without_hydrogen": {"atoms": "Se–O", "angstrom": 3.03}, "hydrogens_on_no_anion": 0, "oxygens_with_two_or_more_hydrogens": 0, "quench_ps": 15.0, "structure_from_learned_potential": {"lattice_angstrom": [[11.424, 0.0, 0.0], [-5.712, 9.894, 0.0], [0.0, 0.0, 25.221]], "sites_fractional": [["W", 0.1416, 0.6616, 0.076], ["Se", 0.808, 0.3294, 0.0098], ["Se", 0.8083, 0.3289, 0.1421], ["W", 0.3087, 0.9947, 0.0769], ["Se", 0.9753, 0.6617, 0.01], ["Se", 0.9759, 0.6617, 0.1423], ["W", 0.1443, 0.1619, 0.0762], ["Se", 0.8101, 0.8289, 0.0101], ["Se", 0.8092, 0.8286, 0.141], ["W", 0.305, 0.4917, 0.0749], ["Se", 0.9752, 0.1633, 0.0115], ["Se", 0.9754, 0.1633, 0.1399], ["W", 0.4744, 0.8294, 0.0751], ["Se", 0.141, 0.4958, 0.009], ["Se", 0.1419, 0.4954, 0.1419], ["W", 0.4747, 0.328, 0.0764], ["Se", 0.1434, 0.9944, 0.0109], ["Se", 0.1419, 0.9951, 0.1428], ["W", 0.6424, 0.6604, 0.0755], ["Se", 0.3086, 0.3266, 0.0095], ["Se", 0.3078, 0.3282, 0.1425], ["W", 0.8064, 0.9948, 0.0757], ["Se", 0.4751, 0.6611, 0.0097], ["Se", 0.4712, 0.6579, 0.1387], ["W", 0.6416, 0.1626, 0.0757], ["Se", 0.3076, 0.8288, 0.0098], ["Se", 0.309, 0.8274, 0.1422], ["W", 0.8086, 0.4955, 0.0761], ["Se", 0.4742, 0.1612, 0.0103], ["Se", 0.4758, 0.162, 0.1425], ["W", 0.9773, 0.8283, 0.0763], ["Se", 0.6418, 0.4942, 0.01], ["Se", 0.6415, 0.4951, 0.1422], ["W", 0.9753, 0.332, 0.0757], ["Se", 0.6417, 0.9958, 0.0094], ["Se", 0.6408, 0.9961, 0.1411], ["O", 0.7387, 0.0159, 0.3253], ["Ta", 0.9658, 0.1974, 0.6359], ["O", 0.3895, 0.4957, 0.7534], ["O", 0.7952, 0.0479, 0.4619], ["Ta", 0.9058, 0.7239, 0.7861], ["Y", 0.8657, 0.377, 0.5674], ["Y", 0.2611, 0.3639, 0.5706], ["Ta", 0.1733, 0.595, 0.6175], ["O", 0.8954, 0.7689, 0.4059], ["O", 0.46, 0.989, 0.4444], ["O", 0.3268, 0.5862, 0.587], ["O", 0.9913, 0.1956, 0.3733], ["O", 0.5746, 0.2745, 0.4332], ["Ta", 0.3316, 0.0004, 0.7763], ["O", 0.4648, 0.4509, 0.5324], ["Y", 0.6982, 0.6117, 0.375], ["O", 0.2922, 0.7817, 0.5834], ["O", 0.8255, 0.1606, 0.556], ["Y", 0.1479, 0.1764, 0.3116], ["Y", 0.164, 0.7018, 0.74], ["O", 0.5232, 0.9801, 0.5483], ["O", 0.0473, 0.6556, 0.4589], ["O", 0.5951, 0.6365, 0.667], ["O", 0.5985, 0.4231, 0.3281], ["Y", 0.5105, 0.8163, 0.3075], ["Y", 0.8206, 0.8826, 0.2694], ["O", 0.3191, 0.081, 0.6188], ["O", 0.2374, 0.0608, 0.8267], ["O", 0.1035, 0.7098, 0.6559], ["O", 0.2838, 0.8405, 0.8084], ["O", 0.5618, 0.8481, 0.6251], ["O", 0.921, 0.3804, 0.8805], ["O", 0.3112, 0.9136, 0.7094], ["Y", 0.0309, 0.7817, 0.336], ["Y", 0.6507, 0.0679, 0.6223], ["O", 0.9255, 0.8932, 0.8183], ["O", 0.2947, 0.1277, 0.7217], ["Y", 0.8423, 0.9387, 0.3967], ["O", 0.8695, 0.3738, 0.4795], ["Y", 0.285, 0.7857, 0.4322], ["Ta", 0.4205, 0.2229, 0.6681], ["Ta", 0.8535, 0.2018, 0.3303], ["O", 0.1102, 0.2723, 0.4892], ["O", 0.196, 0.5578, 0.6896], ["O", 0.0928, 0.8567, 0.5751], ["O", 0.6095, 0.5144, 0.4542], ["Ta", 0.0776, 0.0613, 0.8355], ["O", 0.8427, 0.6929, 0.2845], ["O", 0.9081, 0.7873, 0.6534], ["O", 0.8152, 0.4852, 0.3828], ["O", 0.9411, 0.3624, 0.7586], ["O", 0.9303, 0.6366, 0.8431], ["O", 0.355, 0.6947, 0.3714], ["O", 0.7264, 0.3604, 0.7986], ["O", 0.083, 0.2394, 0.6904], ["O", 0.2348, 0.2077, 0.3952], ["O", 0.6407, 0.7449, 0.4348], ["O", 0.825, 0.4951, 0.6332], ["O", 0.7171, 0.6504, 0.77], ["O", 0.0723, 0.8453, 0.751], ["O", 0.2487, 0.9206, 0.3629], ["O", 0.9521, 0.1403, 0.2646], ["O", 0.5666, 0.3858, 0.7127], ["Ta", 0.5176, 0.6185, 0.4799], ["O", 0.0917, 0.2082, 0.8034], ["O", 0.746, 0.2757, 0.2957], ["O", 0.3056, 0.6368, 0.2715], ["O", 0.231, 0.4009, 0.3399], ["O", 0.8326, 0.6611, 0.5483], ["O", 0.822, 0.0203, 0.6482], ["O", 0.7689, 0.2287, 0.3909], ["O", 0.4522, 0.952, 0.2709], ["O", 0.0627, 0.1606, 0.5817], ["Y", 0.1594, 0.3922, 0.7521], ["O", 0.5753, 0.1943, 0.6615], ["O", 0.6861, 0.7766, 0.3343], ["Y", 0.7648, 0.3678, 0.7044], ["Ta", 0.959, 0.4936, 0.4244], ["Y", 0.3094, 0.9764, 0.5459], ["O", 0.5875, 0.7193, 0.5452], ["Ta", 0.9058, 0.4514, 0.8139], ["Ta", 0.9363, 0.0851, 0.5126], ["Y", 0.3484, 0.0979, 0.4196], ["O", 0.0357, 0.5843, 0.5683], ["O", 0.8678, 0.9202, 0.5461], ["Ta", 0.2078, 0.5563, 0.3304], ["Ta", 0.5425, 0.3496, 0.4992], ["O", 0.4769, 0.1435, 0.344], ["Y", 0.9846, 0.8177, 0.4897], ["O", 0.1613, 0.854, 0.2652], ["O", 0.5149, 0.1153, 0.7876], ["O", 0.4053, 0.7173, 0.4878], ["O", 0.2907, 0.1355, 0.2724], ["O", 0.6463, 0.2993, 0.5402], ["Ta", 0.4564, 0.7847, 0.5622], ["Y", 0.664, 0.135, 0.4724], ["O", 0.0627, 0.0849, 0.9081], ["Ta", 0.1849, 0.3347, 0.4201], ["Ta", 0.3212, 0.9928, 0.2923], ["Ta", 0.6454, 0.3009, 0.3517], ["Ta", 0.5583, 0.5432, 0.7276], ["Ta", 0.9395, 0.675, 0.6056], ["O", 0.372, 0.3375, 0.6355], ["O", 0.9222, 0.5808, 0.7467], ["Y", 0.1421, 0.9294, 0.6656], ["O", 0.1336, 0.5511, 0.8079], ["O", 0.6209, 0.8184, 0.2357], ["O", 0.9905, 0.9631, 0.3257], ["O", 0.0908, 0.6273, 0.3548], ["O", 0.3497, 0.4777, 0.4439], ["Y", 0.7388, 0.807, 0.6149], ["O", 0.2053, 0.9175, 0.4713], ["O", 0.0099, 0.3949, 0.3007], ["O", 0.0033, 0.0123, 0.4606], ["O", 0.0768, 0.3962, 0.6012], ["O", 0.1011, 0.4516, 0.4118], ["O", 0.3754, 0.1892, 0.5041], ["O", 0.8373, 0.2625, 0.6499], ["H", 0.5606, 0.7651, 0.2077], ["H", 0.9592, 0.4325, 0.2847], ["H", 0.9645, 0.1893, 0.2318], ["H", 0.8001, 0.6102, 0.2644], ["H", 0.1879, 0.6108, 0.8361], ["H", 0.8604, 0.346, 0.9103], ["H", 0.5891, 0.2069, 0.797], ["H", 0.0319, 0.1373, 0.9277]]}, "structure_after_r2scan": {"lattice_angstrom": [[11.424, 0.0, 0.0], [-5.712, 9.894, 0.0], [0.0, 0.0, 25.221]], "sites_fractional": [["W", 0.113, 0.6415, 0.0756], ["Se", 0.7778, 0.3089, 0.0089], ["Se", 0.7784, 0.3085, 0.1416], ["W", 0.2782, 0.9739, 0.0761], ["Se", 0.9461, 0.6413, 0.0091], ["Se", 0.9461, 0.6415, 0.1417], ["W", 0.113, 0.1405, 0.0748], ["Se", 0.7793, 0.8078, 0.009], ["Se", 0.7819, 0.8091, 0.1406], ["W", 0.276, 0.4722, 0.0749], ["Se", 0.9442, 0.142, 0.0097], ["Se", 0.9449, 0.142, 0.1394], ["W", 0.4452, 0.8094, 0.0753], ["Se", 0.112, 0.4756, 0.0084], ["Se", 0.1116, 0.4744, 0.1419], ["W", 0.4453, 0.3084, 0.0758], ["Se", 0.1136, 0.9741, 0.009], ["Se", 0.112, 0.975, 0.1423], ["W", 0.6126, 0.6407, 0.0753], ["Se", 0.2791, 0.3074, 0.0088], ["Se", 0.2773, 0.3069, 0.1418], ["W", 0.7762, 0.9738, 0.0749], ["Se", 0.4449, 0.641, 0.0093], ["Se", 0.4422, 0.6387, 0.1397], ["W", 0.612, 0.1414, 0.0751], ["Se", 0.2785, 0.8086, 0.0092], ["Se", 0.2791, 0.8076, 0.1425], ["W", 0.7782, 0.4751, 0.0754], ["Se", 0.4442, 0.141, 0.0096], ["Se", 0.446, 0.1416, 0.1421], ["W", 0.9476, 0.8087, 0.0751], ["Se", 0.6115, 0.4744, 0.0091], ["Se", 0.612, 0.4749, 0.1421], ["W", 0.9453, 0.3107, 0.0749], ["Se", 0.6109, 0.9748, 0.0085], ["Se", 0.6116, 0.9762, 0.1416], ["O", 0.7437, 0.0178, 0.3227], ["Ta", 0.9762, 0.2036, 0.6342], ["O", 0.4027, 0.5015, 0.7539], ["O", 0.8004, 0.0522, 0.4625], ["Ta", 0.9182, 0.7301, 0.788], ["Y", 0.876, 0.3844, 0.567], ["Y", 0.2726, 0.3711, 0.5719], ["Ta", 0.1839, 0.6023, 0.6171], ["O", 0.9004, 0.7746, 0.4059], ["O", 0.4623, 0.9944, 0.4477], ["O", 0.3383, 0.5936, 0.5873], ["O", 0.9946, 0.2012, 0.3734], ["O", 0.5806, 0.2794, 0.4339], ["Ta", 0.3399, 0.0034, 0.778], ["O", 0.4738, 0.4594, 0.5324], ["Y", 0.7032, 0.6169, 0.3745], ["O", 0.3032, 0.7887, 0.5838], ["O", 0.8383, 0.1686, 0.5563], ["Y", 0.1506, 0.1811, 0.3117], ["Y", 0.1761, 0.7068, 0.74], ["O", 0.5351, 0.9865, 0.549], ["O", 0.052, 0.6632, 0.4596], ["O", 0.609, 0.6435, 0.6676], ["O", 0.6016, 0.426, 0.3292], ["Y", 0.5129, 0.8199, 0.3066], ["Y", 0.8192, 0.8847, 0.2694], ["O", 0.3325, 0.0855, 0.6197], ["O", 0.2501, 0.0674, 0.8286], ["O", 0.1142, 0.715, 0.6563], ["O", 0.2935, 0.8435, 0.8098], ["O", 0.5739, 0.8536, 0.6251], ["O", 0.9353, 0.3792, 0.8792], ["O", 0.3207, 0.9172, 0.7107], ["Y", 0.0353, 0.7897, 0.3361], ["Y", 0.6616, 0.073, 0.6231], ["O", 0.9418, 0.896, 0.8237], ["O", 0.3068, 0.1327, 0.7225], ["Y", 0.8455, 0.9428, 0.3964], ["O", 0.8773, 0.3799, 0.4787], ["Y", 0.2899, 0.7917, 0.4328], ["Ta", 0.4331, 0.228, 0.669], ["Ta", 0.8561, 0.2047, 0.3299], ["O", 0.1145, 0.2777, 0.4885], ["O", 0.2078, 0.564, 0.6892], ["O", 0.1037, 0.8621, 0.5758], ["O", 0.6155, 0.5195, 0.4539], ["Ta", 0.0908, 0.07, 0.8368], ["O", 0.844, 0.6957, 0.2863], ["O", 0.9204, 0.7945, 0.6545], ["O", 0.8196, 0.4867, 0.3834], ["O", 0.9561, 0.3722, 0.7564], ["O", 0.9394, 0.6371, 0.8439], ["O", 0.3599, 0.7025, 0.3709], ["O", 0.7397, 0.3624, 0.7993], ["O", 0.0983, 0.2505, 0.6874], ["O", 0.2382, 0.2124, 0.3949], ["O", 0.6486, 0.7507, 0.4345], ["O", 0.8366, 0.5014, 0.6335], ["O", 0.7299, 0.6568, 0.7711], ["O", 0.085, 0.8528, 0.7524], ["O", 0.2531, 0.9259, 0.364], ["O", 0.9575, 0.1496, 0.2647], ["O", 0.5798, 0.3926, 0.713], ["Ta", 0.5248, 0.625, 0.4797], ["O", 0.0994, 0.2052, 0.7981], ["O", 0.7508, 0.2811, 0.2963], ["O", 0.3079, 0.6403, 0.2715], ["O", 0.2352, 0.4071, 0.3402], ["O", 0.8396, 0.6701, 0.5504], ["O", 0.8343, 0.0263, 0.6476], ["O", 0.7669, 0.2245, 0.3906], ["O", 0.4577, 0.9585, 0.2709], ["O", 0.0737, 0.1677, 0.5802], ["Y", 0.1721, 0.3977, 0.7507], ["O", 0.5879, 0.1997, 0.6629], ["O", 0.6881, 0.7806, 0.3345], ["Y", 0.7783, 0.3741, 0.7044], ["Ta", 0.9671, 0.5025, 0.4243], ["Y", 0.3199, 0.9825, 0.5456], ["O", 0.5986, 0.7272, 0.5445], ["Ta", 0.9191, 0.4565, 0.8137], ["Ta", 0.9456, 0.0926, 0.5114], ["Y", 0.3518, 0.1039, 0.4207], ["O", 0.0453, 0.5919, 0.5682], ["O", 0.8811, 0.9286, 0.5459], ["Ta", 0.2114, 0.5621, 0.3307], ["Ta", 0.5504, 0.3561, 0.4995], ["O", 0.481, 0.1468, 0.3453], ["Y", 0.9912, 0.8261, 0.4901], ["O", 0.1676, 0.8592, 0.2662], ["O", 0.5243, 0.1169, 0.7888], ["O", 0.413, 0.7229, 0.4881], ["O", 0.2946, 0.1399, 0.2737], ["O", 0.6552, 0.3068, 0.5405], ["Ta", 0.4678, 0.7912, 0.5624], ["Y", 0.6702, 0.1405, 0.4733], ["O", 0.0823, 0.1197, 0.9074], ["Ta", 0.191, 0.3412, 0.4197], ["Ta", 0.327, 0.9988, 0.2933], ["Ta", 0.6498, 0.305, 0.3526], ["Ta", 0.5717, 0.55, 0.728], ["Ta", 0.9502, 0.6824, 0.6061], ["O", 0.3847, 0.3422, 0.6359], ["O", 0.9366, 0.5883, 0.7479], ["Y", 0.154, 0.935, 0.6663], ["O", 0.1481, 0.5556, 0.808], ["O", 0.6167, 0.8088, 0.2347], ["O", 0.992, 0.9676, 0.3251], ["O", 0.0945, 0.6335, 0.3556], ["O", 0.3563, 0.482, 0.4439], ["Y", 0.7506, 0.8121, 0.6141], ["O", 0.2104, 0.9247, 0.4719], ["O", 0.0132, 0.401, 0.3026], ["O", 0.0106, 0.0189, 0.459], ["O", 0.0874, 0.4041, 0.6004], ["O", 0.1111, 0.4622, 0.4128], ["O", 0.382, 0.1969, 0.505], ["O", 0.8481, 0.2686, 0.6494], ["H", 0.5531, 0.7403, 0.211], ["H", 0.962, 0.4386, 0.2869], ["H", 0.9726, 0.2025, 0.233], ["H", 0.8055, 0.6149, 0.2651], ["H", 0.2038, 0.6159, 0.8358], ["H", 0.8684, 0.3376, 0.9067], ["H", 0.5985, 0.2087, 0.7979], ["H", 0.0688, 0.1942, 0.9162]]}, "definitions": "The barrier for holes is the channel's valence edge less the insulator's, and that for electrons is the insulator's conduction edge less the channel's. By our own rule, the glass's valence edge passes over one filled level for every 20 anions, which in oxides usually puts it 0.2 to 0.7 eV under the highest, and with nitrogen can put it further. Its conduction edge passes over up to as many empty levels that are spread over fewer than ten atoms.", "run_times": ["r²SCAN and HSE06 on the channel in our DFT code, 2 runs (3 to 12 atoms): 24 to 45 s each on 16 vCPUs (AMD EPYC, Intel Xeon).", "melt, quench and vibrations of the glass with PET-MAD, 6 runs (96 atoms): 1,339 to 1,531 s each on 4 vCPUs (AMD EPYC).", "r²SCAN relaxation of the glass in our DFT code, 6 runs (96 atoms): 94 to 526 s each on 16 vCPUs (AMD EPYC, Intel Xeon).", "levels of the glass in our DFT code, once with HSE06 and twice with dielectric-dependent PBE0, 6 runs (96 atoms): 187 to 313 s each on 16 vCPUs (AMD EPYC, Intel Xeon).", "melt and quench of the film with PET-MAD, 16 runs (126 atoms): 1,295 to 3,818 s each on 4 vCPUs (AMD EPYC).", "relaxation of the sheet on the film with PET-MAD and D3, 16 runs (162 atoms): 469 to 949 s each on 4 vCPUs (AMD EPYC).", "r²SCAN+rVV10 relaxation of the stack in our DFT code, 16 runs (162 atoms): 74 to 158 s each on 16 vCPUs (AMD EPYC)."]}